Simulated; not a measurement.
{"formula": "CoMn3(PO4)4", "space_group": "Pm", "property": "magnetic ground state among collinear orders", "method": {"name": "r²SCAN+U (U = 2.3 eV on Co and 1.7 eV on Mn)", "program": "dft", "known_error": "On oxides and halides with a U in our tests, it told rightly whether a magnet has a net moment or is an antiferromagnet in 158 of 184, missed measured ordered moments by 0.3 μB on average, and gave an order to 10 of 11 that really have none. Its competing phases and elements may have used any of our builds. Put on one zero, their energies agreed within 0.13 meV per atom in nine of ten, but about one magnetic run in fifty ended in another state."}, "notes": ["The moments are spins alone, and a site's is that within a sphere whose radius is about 0.4 of its atom's shortest bond.", "A label such as Mn1 counts that element's sites, in the structure's order.", "In our tests on oxides, the gap in r²SCAN with a U missed measured ones by 0.5 eV on average, and was about as often too wide as too narrow."], "caution": "Some of these results are doubtful; see the notes after them.", "values": {"magnetic_order": "ferrimagnetic", "kind_of_order_is_decided_in_this_method": false, "net_moment_μB_per_formula_unit": 0.0, "site_moments_μB": {"Co": 2.98, "Mn1": 3.29, "Mn2": -3.28, "Mn3": -3.3, "O2": 0.13, "O4": 0.13, "O9": 0.06, "O11": 0.04}, "list_of_orders": [{"order": "spins opposed in all of the Co–Mn2 pairs at 3.78 Å, all of the Mn1–Mn3 pairs at 3.87 Å, all of the Co–Mn1 pairs at 5.04 Å and none of the Mn2–Mn3 pairs at 5.05 Å", "energy_meV_per_magnetic_atom": -23}, {"order": "spins opposed in all of the Co–Mn2 pairs at 3.78 Å, all of the Mn1–Mn3 pairs at 3.87 Å, all of the Co–Mn1 pairs at 5.04 Å and all of the Mn2–Mn3 pairs at 5.05 Å", "energy_meV_per_magnetic_atom": -23}, {"order": "the ground state's order (spins opposed in all of the Co–Mn2 pairs at 3.78 Å, all of the Mn1–Mn3 pairs at 3.87 Å, none of the Co–Mn1 pairs at 5.04 Å and none of the Mn2–Mn3 pairs at 5.05 Å)", "energy_meV_per_magnetic_atom": -23}, {"order": "Co opposed to Mn (spins opposed in all of the Co–Mn2 pairs at 3.78 Å, none of the Mn1–Mn3 pairs at 3.87 Å, all of the Co–Mn1 pairs at 5.04 Å and none of the Mn2–Mn3 pairs at 5.05 Å)", "energy_meV_per_magnetic_atom": -19.9}, {"order": "parallel spins", "energy_meV_per_magnetic_atom": 0}]}, "structure": {"cell": {"a": 4.783, "b": 5.9, "c": 9.66, "beta": 90.1}, "sites": [["Co", "1a", 0.0313, 0, -0.003], ["Mn", "1a", 0.3905, 0, 0.4886], ["Mn", "1b", 0.552, 0.5, 0.0551], ["Mn", "1b", 0.8921, 0.5, 0.5596], ["P", "1a", 0.5784, 0, 0.1797], ["P", "1a", 0.8696, 0, 0.6779], ["P", "1b", 0.0849, 0.5, 0.8713], ["P", "1b", 0.37, 0.5, 0.3691], ["O", "1a", 0.1844, 0, 0.6519], ["O", "1a", 0.2645, 0, 0.1542], ["O", "1a", 0.6322, 0, 0.3354], ["O", "1a", 0.8237, 0, 0.8345], ["O", "1b", 0.129, 0.5, 0.7142], ["O", "1b", 0.322, 0.5, 0.2127], ["O", "1b", 0.6852, 0.5, 0.3954], ["O", "1b", 0.7678, 0.5, 0.8953], ["O", "2c", 0.2321, 0.295, 0.9401], ["O", "2c", 0.222, 0.2964, 0.4388], ["O", "2c", 0.73, 0.2029, 0.1091], ["O", "2c", 0.7216, 0.2039, 0.6088]], "relaxed_in": "r²SCAN+U (U = 2.3 eV on Co and 1.7 eV on Mn)", "starting_structure": "a calculated one from the Materials Project"}, "ground_state": {"method": "r²SCAN+U", "program": "dft", "energy_above_hull_meV_per_atom": 27}, "notes_on_the_results": {"notes": ["By their coarse meshes of k-points, the list's energies can be several meV off.", "Spins are opposed in all of the Co–Mn2 pairs at 3.78 Å and in all of the Mn1–Mn3 pairs at 3.86 Å.", "No state is clearly lower than this one, of those found from 36 collinear starts. The list's distances and energies, per Co or Mn atom, are from rougher runs with fewer k-points, on the structure relaxed from parallel spins. With the two compared states relaxed and with the full k-points, this state lies 25 meV per Co or Mn atom below parallel spins. The list leaves out further states, from −23 up.", "The electrons with a U may settle in several states, and this is the lowest that a search found in this cell."]}}